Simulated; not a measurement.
{"formula": "KAg2MnBr6", "space_group": "P1", "property": "band gap", "method": {"name": "HSE06, without phonons or spin–orbit coupling", "program": "dft", "known_error": "We have no test on such magnets, and in our tests on 44 magnetic insulators of 3d metals HSE06 missed the measured gap by 0.7 eV on average."}, "notes": ["Whether the gap is direct is judged in the zone of the magnetic cell, which is twice as large as the crystal's primitive cell and folds its bands.", "HSE06 can hold up moments and open a false gap in a compound that is really a metal, as many with one d electron or a mixed valence are.", "The remaining notes are on the crystal's structure and ground state.", "r²SCAN+U+rVV10 can choose the wrong magnetic order, or give one to a crystal that really has none."], "caution": "The crystal's structure or ground state is in some doubt; see the notes after the results.", "values": {"band_gap_eV": 0.39, "gap_type": "indirect, but nearly direct", "least_direct_gap_eV": 0.41, "sizes_of_the_largest_moments_within_atomic_spheres_μB": {"Mn": 4.54, "Ag": 0.27, "Br": 0.14}}, "structure": {"cell": {"a": 6.742, "b": 6.757, "c": 7.882, "alpha": 83.61, "beta": 74.49, "gamma": 63.5}, "sites": [["K", "1a", 0, 0, 0], ["Ag", "1a", 0.142, 0.0445, 0.4964], ["Ag", "1a", 0.8046, 0.6947, 0.5025], ["Mn", "1a", 0.4777, 0.3615, 0.5002], ["Br", "1a", 0.1063, 0.3496, 0.7145], ["Br", "1a", 0.2039, 0.6931, 0.3112], ["Br", "1a", 0.4374, 0.6631, 0.7128], ["Br", "1a", 0.5197, 0.0647, 0.2843], ["Br", "1a", 0.7426, 0.0351, 0.6939], ["Br", "1a", 0.8409, 0.3926, 0.2865]], "relaxed_in": "r²SCAN+U+rVV10 (U = 1.7 eV on Mn)", "starting_structure": "a calculated one from the Alexandria database"}, "ground_state": {"method": "r²SCAN+U+rVV10", "program": "dft", "energy_above_hull_meV_per_atom": 51, "band_gap_eV": 0.11, "magnetic_order": "antiferromagnetic"}, "notes_on_the_results": {"notes": ["The remaining notes are on the crystal's structure and ground state.", "The crystal's relaxation moved far from the starting structure."]}, "run_times": {"this_property": ["HSE06 single point with band energies, 3 runs (20 atoms, 12 k-points, spin-polarised): from 1.9 min (bands at 7 k-points) to 2.1 min (bands at 14 k-points) on 32 vCPUs (Intel Xeon), summing to 6.1 min.", "PBEsol+U single point, 2 runs (20 atoms, 6 k-points, spin-polarised): 16 to 20 s each on 4 vCPUs (Intel Xeon).", "PBEsol+U search for the lowest filling of the orbitals (20 atoms, 6 k-points, spin-polarised, light settings): 25 s on 4 vCPUs (Intel Xeon).", "Together these used 3.3 vCPU-hours."]}}